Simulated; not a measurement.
{"property": "capture of carriers at a defect's level", "host": "hexagonal La₂O₃", "formula": "La2O3", "space_group": "P-3m1", "defect": "a vacancy of La", "symbol": "v_La", "level": "(-1/-2)", "series": ["Capture at the levels of v_La in hexagonal La₂O₃", "Capture at the (-1/-2) level of v_La in hexagonal La₂O₃, alone and with a neighbouring defect", "Capture at the (-1/-2) level of defects on a site of La in hexagonal La₂O₃", "Capture at the (-1/-2) level of a vacancy on a cation's site, in several hosts"], "method": "Every value is calculated by DFT, and not measured, in our plane-wave PAW DFT code. Each is under its method's name: the screened hybrid HSE06; DD-r²SCAN, which is r²SCAN with a share of 1/ε∞ = 0.225 of unscreened exact exchange; the middle-range hybrid HISS; or plain r²SCAN, whose gap is too narrow. The cell has 120 sites, on r²SCAN's lattice, with one mean-value k-point and smooth cutoffs centred on 510 eV (HSE06 and HISS) and 540 eV (DD-r²SCAN and r²SCAN). Each charge's start came from a search of many sites, shapes and spins in r²SCAN and HSE06, on an earlier build. HSE06 relaxed those starts. To find two states that a downhill path joins, one charge's structure is then given the other charge and relaxed. Each method relaxed both states at those spins, and followed each along the line through the minima, with closed shells kept unpolarised. Lower electronic states were searched for at both minima's structures, and not at the other points. The points take a looser SCF tolerance than the default, which moved a test's energy by under 0.2 meV. Where the carrier leaves its orbital on the defect, the difference of the two curves is extended as a straight line. Levels have Kumagai and Oba's correction (Phys. Rev. B 89, 195205), and count from that method's own band edges. The ions beyond the cell are added, as a second vibration that a point charge displaces, to the relaxation energies, Huang–Rhys factors, light, barriers and cross-sections. Cross-sections follow Alkauskas, Yan and Van de Walle (Phys. Rev. B 90, 075202), on each method's anharmonic curves. All take HSE06's electron–phonon coupling with the bands within 26 meV of the edge, uncorrected for the cell's charge, and a point charge's Sommerfeld factor at HSE06's harmonic mean mass. That analysis is by our own code. There is no spin–orbit coupling, dispersion term, vibrational entropy or narrowing of the gap by vibrations.", "lab_check": {"result": "This kind missed most of the marks that were set before it was compared with measurements. Only its levels passed. The figures are HSE06's, mostly for Si, Ge and GaN, and no gate oxide or silicon nitride was checked.", "levels": "Passed in HSE06 and DD-r²SCAN, and missed in the other two. 55 of 57 were found, and missed by 0.13 eV on average (10% of the gap), and by up to 0.67. DD-r²SCAN's missed by 0.13, HISS's by 0.18 and r²SCAN's by 0.28. Differences within a host missed by 0.14 eV, which is 90% of their mean size, though those over 0.2 eV had the right sign in 93% of pairs. The only three in oxides (Ga₂O₃ and ZnO) were all about 0.4 eV too shallow (34 to 71% of their depth). HSE06's gaps of GaN and AlN are 8% too narrow, and the other hybrids' 5 to 16% too wide. Oxides' gaps may be further off.", "relaxation_energies": "Missed. 20 were too large by 0.17 eV on average (53% of the measured mean), as an offset and not a factor, and the other hybrids' were larger still. In GaN about 0.07 eV of that comes from how the measured ones are defined. Changes within a host were good to 28%, and those over 0.1 eV had the right sign in 96% of pairs. Ten phonon energies were 37% too low, largely as they leave out the ions beyond the cell.", "light": "Missed. All 16 energies were too low, by 0.45 eV on average (17%; DD-r²SCAN's missed by 12% and HISS's by 11%) and by up to 1.3 in ZnO, though changes over 0.2 eV within a host all had the right sign. Ten widths in GaN were within 11% on average, but their order was unreliable.", "cross_sections": "Missed badly. 30 of 44 got a value. The 16 that release under three times their relaxation energy were off by a median factor of 10, and by up to 10⁵. The other 14 were off by a median factor of about 6,000, and by up to 10¹⁰ or more, nearly all too low, as were all 7 at attractive centres.", "barriers": "Missed. The cross-sections' own had a value for only 11, which missed by 0.02 eV on average, or as much as their size. Of the 16 classical barriers on the curves, 8 were under 0.1 eV, and the rest were 0.12 to 2.3 eV. So a high barrier or a small cross-section here doesn't show that the real capture is slow."}, "known_error": "A random sample, of 69 levels of 25 defects, was repeated in HSE06 in a cell about twice as large, at one k-point. In gaps over 2 eV the levels moved by 0.3% of the gap on average, the relaxation energies by 1.5% of their mean and the barriers by 5% of theirs. In narrower gaps those were 1.3%, 7% and 27%, the last mostly in a few cases. Cross-sections typically moved under twofold, but at worst by over 10⁵ (in Ge). By the later, fuller set of those repeats, about one in nine distances between the minima, and one in seven Huang–Rhys factors, moved by 10% or more. Searching 26 crossings in all coordinates changed their barriers by about 20% of their mean, and lowered 5 by over 0.1 eV. In a small cell, VASP's HSE06 repeated 172 sums of the two relaxation energies to 0.3% of their mean in the wider gaps, and to 0.5% in the narrower. In one more it ended in another electronic state, and was 55% higher. A barrier that rests on an extended curve is rough. Searching 61 defects again, with three times the random moves, found a lower state at 7 of their 183 stable charges (4%).", "definitions": "Q is the mass-weighted distance along the straight line from the higher charge's minimum (x = 0) to the lower's (x = 1). A charge's relaxation energy is its energy at the other's structure above its own minimum. Its phonon energy is from the cell's curvature along Q about that minimum, and its Huang–Rhys factor counts the phonons in its relaxation. A barrier on the curves is the least classical energy at which the two states meet, with the carrier at its band's edge. Tunnelling or a crossing off the line can make a real activation energy far lower, and a repulsive centre's field adds to it. Marcus's is (released − λ)²/4λ, for the mean relaxation energy λ, where the two are within twofold. A capture is inverted if it releases more than the final charge's relaxation energy. Light's energies are vertical ones, between the level and that band's edge. They're given where they lie in the gap and both charges keep the carrier on the defect, and don't show that it glows. A width is at half height, for a Gaussian. It takes one vibration along the line for all those in the cell, and so is narrower than they would give wherever soft and stiff ones both take part. A cross-section is for direct capture by many phonons alone, into one final structure, and is the coefficient over √(3kT/m), with the density-of-states mass. It leaves out capture through excited or hydrogen-like states, other vibrations, Auger capture and light, so a real one can be far larger. The carrier is taken to be in its band, though many oxides trap holes by themselves. A host's atom between the sites, with an empty site beside it, has sometimes just swung aside by about 1 Å, with its bonds whole. A small v is a vacancy.", "notes_with_values_in_HSE06_unless_they_name_another_method": ["In this host HSE06 traps a hole with no defect, about 0.29 eV from its band's edge. So a defect binds one only by as much as its level is deeper than that.", "Some of these results are doubtful; see the notes after them."], "band_gap_eV": {"HSE06": 5.24, "DD-r²SCAN": 6.03, "HISS": 5.89, "r²SCAN": 4.23}, "level_above_valence_band_eV": {"HSE06": 2.13, "DD-r²SCAN": 2.42, "HISS": 2.72, "r²SCAN": 1.14}, "distance_between_the_minima_u½Å": {"HSE06": 4.84, "DD-r²SCAN": 4.79, "HISS": 4.88, "r²SCAN": 4.93}, "longest_move_of_an_atom_Å": {"HSE06": 0.78, "DD-r²SCAN": 0.82, "HISS": 0.86, "r²SCAN": 0.84}, "part_of_each_relaxation_energy_from_ions_beyond_the_cell_eV": 0.31, "states": [{"charge": -1, "net_spin_μB": 0, "structure_in_HSE06": "One O lies between the sites, with 1 O at 1.45 Å and 3 La at 2.41 to 2.48 Å. A 7-fold site of La is empty, 3.55 Å from the O. A 4-fold site of O is empty, 1.91 Å from the O. The two empty sites are 2.37 Å apart. Of the host's other atoms, these have drawn together: O–La from 3.68 to 2.77 Å.", "relaxation_energy_eV": {"HSE06": 2.66, "DD-r²SCAN": 2.79, "HISS": 3.32, "r²SCAN": 1.59}, "phonon_energy_meV": {"HSE06": 60, "DD-r²SCAN": 62, "HISS": 65, "r²SCAN": 58}, "Huang_Rhys_factor": {"HSE06": 44.0, "DD-r²SCAN": 45.0, "HISS": 51.0, "r²SCAN": 27.0}}, {"charge": -2, "net_spin_μB": 1, "structure_in_HSE06": "One O lies between the sites, with 1 O at 2.27 Å and 3 La at 2.32 to 2.43 Å. A 7-fold site of La is empty, 2.78 Å from the O. A 4-fold site of O is empty, 1.26 Å from the O. The two empty sites are 2.37 Å apart. Of the host's other atoms, these have drawn together: O–La from 3.68 to 2.75 Å.", "relaxation_energy_eV": {"HSE06": 3.36, "DD-r²SCAN": 3.53, "HISS": 3.48, "r²SCAN": 3.31}, "phonon_energy_meV": {"HSE06": 24, "DD-r²SCAN": 24, "HISS": 23, "r²SCAN": 21}, "Huang_Rhys_factor": {"HSE06": 130.0, "DD-r²SCAN": 140.0, "HISS": 140.0, "r²SCAN": 150.0}}], "electron_capture": {"reaction": "v_La(-1) + e⁻ → v_La(-2)", "centre": "repulsive", "energy_released_eV": {"HSE06": 3.11, "DD-r²SCAN": 3.61, "HISS": 3.17, "r²SCAN": 3.09}, "barrier_rests_on_an_extended_curve_in": "HSE06, DD-r²SCAN, HISS and r²SCAN", "barrier_on_the_curves_eV": {"HSE06": 0.04, "DD-r²SCAN": 0.01, "HISS": 0.07, "r²SCAN": 0.02}, "Marcus's_barrier_eV": {"HSE06": 0.0, "DD-r²SCAN": 0.02, "HISS": 0.0}, "emitted_light_eV": {"DD-r²SCAN": 0.07}, "doubts_on_the_cross_section": "In HSE06, HISS and r²SCAN the curves cross close to the minimum at which the coupling was taken, where a coupling that is linear in the move vanishes, so the cross-section may be off tenfold or more, mostly by being too small. The coupling was taken at a minimum beyond the stretch over which the curves follow one orbital, so it may be another orbital's.", "direct_multiphonon_cross_section_at_300_K_cm²": {"HSE06": 1.8e-16, "HISS": 1.1e-16, "r²SCAN": 1.8e-16}, "its_range_among_the_hybrids_in_decades": 0.2, "in_HSE06": {"coupling_eV_per_u½Å": 0.25, "coupling_taken_at": "v_La(-1)", "Sommerfeld_factor_at_300_K": 0.052, "coefficient_at_300_K_cm³_per_s": 2.1e-09, "cross_section_cm²": {"150 K": 7e-17, "450 K": 2.9e-16}, "its_activation_energy_near_300_K_eV": 0.03}}, "hole_capture": {"reaction": "v_La(-2) + h⁺ → v_La(-1)", "centre": "attractive", "energy_released_eV": {"HSE06": 2.13, "DD-r²SCAN": 2.42, "HISS": 2.72, "r²SCAN": 1.14}, "barrier_rests_on_an_extended_curve_in": "r²SCAN", "barrier_on_the_curves_eV": {"HSE06": 0.09, "DD-r²SCAN": 0.04, "HISS": 0.06}, "Marcus's_barrier_eV": {"HSE06": 0.06, "DD-r²SCAN": 0.04, "HISS": 0.03}, "absorbed_light_that_frees_the_carrier_eV": {"DD-r²SCAN": 5.96}, "doubts_on_the_cross_section": "The coupling was taken at a minimum beyond the stretch over which the curves follow one orbital, so it may be another orbital's. An attractive centre often captures much faster through its hydrogen-like states. A value over 1.9e-14 cm² passes what s-wave scattering allows at 300 K, so it only shows that the capture is very fast.", "direct_multiphonon_cross_section_at_300_K_cm²": {"HSE06": 3.5e-15, "DD-r²SCAN": 1.9e-14, "HISS": 4.9e-15, "r²SCAN": 1.9e-16}, "its_range_among_the_hybrids_in_decades": 0.7, "in_HSE06": {"coupling_eV_per_u½Å": 0.0072, "coupling_taken_at": "v_La(-1)", "Sommerfeld_factor_at_300_K": 17.0, "coefficient_at_300_K_cm³_per_s": 2.7e-08, "cross_section_cm²": {"150 K": 2e-15, "450 K": 4.4e-15}, "its_activation_energy_near_300_K_eV": 0.02}}, "agreement_between_methods": {"the_level_lies": {"in the gap's lower half": "HSE06, DD-r²SCAN, HISS and r²SCAN"}, "the_lower_barrier_on_the_curves_is": {"neither, within 0.05 eV or both too high": "HSE06, DD-r²SCAN and HISS", "the electron's": "r²SCAN"}, "the_electron's_capture_is": {"not inverted": "HSE06, HISS and r²SCAN", "inverted": "DD-r²SCAN"}, "the_hole's_capture_is": {"not inverted": "HSE06, DD-r²SCAN, HISS and r²SCAN"}, "range_of_λ_among_the_hybrids_as_percent_of_its_mean": 12}, "atoms_in_HSE06": {"orbital_that_takes_the_carrier": "By Löwdin's projections at x = 0.43 and one k-point, which can make like atoms differ, it has 44% on O2 (mostly p) and 40% on O1 (mostly p), and 2% on the half of the atoms that is furthest from the defect.", "bonds_and_near_distances_that_change_most_Å_from_-1_to_-2": ["O2–O1 1.454 → 2.266", "O9–La6 2.927 → 2.672", "O8–La5 2.895 → 2.647", "O8–La1 2.544 → 2.770", "O9–La2 2.519 → 2.743", "La3–O11 2.467 → 2.594", "O8–O9 4.695 → 4.817", "O8–O7 4.542 → 4.436", "O9–O10 5.490 → 5.581"], "columns": "atom | place at x = 0, in Å from the defect's middle | move to x = 1, in Å | moments at x = 0 and 1, in μB | Bader charges likewise", "nearest_atoms": ["O1 | 1.33 0.78 0.79 | -0.61 -0.36 -0.33 | 0.00 0.49 | -0.78 -1.09", "O2 | 2.43 1.35 1.55 | 0.04 0.04 -0.03 | 0.00 0.46 | -0.78 -1.16", "La1 | 2.45 -1.21 0.03 | -0.04 0.11 -0.01 | 0.00 0.00 | 2.12 2.13", "La2 | 0.16 2.74 0.01 | 0.07 -0.10 0.00 | 0.00 0.00 | 2.12 2.12", "La3 | 0.31 0.16 2.96 | 0.00 0.01 -0.12 | 0.00 -0.01 | 2.16 2.17", "O3 | -1.64 -3.35 -0.83 | -0.01 -0.02 -0.01 | 0.00 0.00 | -1.37 -1.37", "O4 | -3.73 0.26 -0.84 | -0.01 0.00 -0.01 | 0.00 0.00 | -1.37 -1.37", "O5 | 2.11 -0.92 -2.35 | 0.04 0.01 -0.02 | 0.00 0.00 | -1.42 -1.41", "O6 | 0.27 2.30 -2.36 | 0.02 0.01 -0.03 | 0.00 0.00 | -1.42 -1.42", "La4 | 0.37 0.22 -3.42 | 0.01 -0.01 0.04 | 0.00 0.00 | 2.11 2.11", "O7 | -3.88 -2.26 1.57 | -0.01 -0.02 -0.05 | 0.00 0.00 | -1.45 -1.45", "O8 | 0.66 -2.29 1.47 | -0.12 -0.14 0.10 | 0.00 0.01 | -1.45 -1.44", "O9 | -1.68 1.78 1.44 | -0.17 -0.03 0.11 | 0.00 0.01 | -1.45 -1.44", "O10 | -1.61 -0.91 -3.34 | 0.00 -0.01 0.00 | 0.00 0.00 | -1.41 -1.41", "La5 | -1.71 -3.19 2.87 | 0.06 0.00 -0.01 | 0.00 0.00 | 2.15 2.15", "La6 | -3.65 0.19 2.90 | 0.04 0.06 -0.01 | 0.00 0.00 | 2.15 2.15", "O11 | 0.32 0.16 5.43 | 0.00 0.01 0.01 | 0.00 0.00 | -1.41 -1.41"]}, "curves_in_HSE06": {"columns": "x | Q in u½Å | the cell's energy in eV above its own minimum, of v_La(-1) | of v_La(-2). Brackets mark a point that the curve leaves out, as one charge's electrons are changing their state there or before it, and a dash one that wasn't obtained.", "points": ["-0.39 | -1.91 | 2.663 | –", "-0.31 | -1.51 | 1.451 | (4.710)", "-0.22 | -1.08 | 0.638 | (3.883)", "-0.14 | -0.69 | 0.229 | (3.449)", "0.00 | 0.00 | 0.000 | (3.049)", "0.14 | 0.69 | 0.157 | 2.380", "0.29 | 1.38 | 0.521 | 1.505", "0.43 | 2.07 | 0.975 | 0.848", "0.57 | 2.76 | 1.433 | 0.419", "0.71 | 3.46 | 1.828 | 0.165", "0.86 | 4.15 | 2.128 | 0.037", "1.00 | 4.84 | 2.347 | 0.000", "1.27 | 6.15 | (2.628) | 0.100", "1.65 | 8.01 | (2.992) | 0.464", "2.04 | 9.86 | – | 1.043", "2.42 | 11.71 | – | 2.004"]}, "host_crystal": {"primitive_cell_Å": ["3.9352 0.0000 0.0000", "-1.9676 3.4080 0.0000", "0.0000 0.0000 6.1270"], "supercell_matrix": [[2, 4, 0], [2, -2, 0], [-1, -2, -2]], "nearest_image_Å": 13.6, "means_over_directions_in_r²SCAN": {"optical_permittivity": 4.45, "static_permittivity": 26.2, "mean_longitudinal_optical_phonon_meV": 64}, "masses_of_one_band_and_valley_in_HSE06": {"electron": {"density_of_states": 1.0, "harmonic_mean": 1.0}, "hole": {"density_of_states": 2.3, "harmonic_mean": 1.9}}}, "notes_on_the_results": {"notes_with_values_in_HSE06_unless_they_name_another_method": ["At the other charge's structure v_La(-1) has a lower electronic state than the one whose values are given: by 0.52 eV in HSE06 (net spin 0 μB), 0.77 eV in DD-r²SCAN (net spin 2 μB), 0.97 eV in HISS (net spin 2 μB) and 0.35 eV in r²SCAN (net spin 2 μB).", "This v_La(-2) lies 0.06 eV above the lowest that was found at that charge. The level between the two charges' lowest states is at 2.08 eV from the valence band's edge.", "v_La(-2) is never the lowest charge (a negative U), by at least 0.56 eV: -1 and -3 are equal at 1.52 eV from the valence band's edge.", "In HSE06, DD-r²SCAN, HISS and r²SCAN the carrier changes its orbital on the defect between the minima. The curves keep to one orbital, so barriers beyond that change are less sure.", "In HSE06, DD-r²SCAN, HISS and r²SCAN an atom moves by over 0.6 Å, so one straight vibration describes the change only roughly.", "In r²SCAN the relaxation energy of v_La(-1) is from a calculated point that the curves leave out, where the carrier has partly spread. The extended curve passes above it, at 1.86 eV, since the spreading lowers that point and the extension can overshoot, so the hole's barrier is rough."]}, "run_times": ["HSE06 relaxation and search for lower electronic states in our DFT code, 3 runs (119 atoms): 20 to 30 s each on one H200.", "HSE06 in our DFT code: both charges' relaxations, the points of both curves, and the searches for lower electronic states (119 atoms): 299 s on one H200.", "HSE06 relaxation of the perfect supercell, and band edges in the primitive cell, in our DFT code (120 atoms): 19 s on one H200.", "HSE06 electron–phonon couplings with the band edges in our DFT code (119 atoms): 76 s on one H200.", "DD-r²SCAN in our DFT code: both charges' relaxations, the points of both curves, and the searches for lower electronic states (119 atoms): 338 s on one H200.", "DD-r²SCAN relaxation of the perfect supercell, and band edges in the primitive cell, in our DFT code (120 atoms): 19 s on one H200.", "HISS in our DFT code: both charges' relaxations, the points of both curves, and the searches for lower electronic states (119 atoms): 324 s on one H200.", "HISS relaxation of the perfect supercell, and band edges in the primitive cell, in our DFT code (120 atoms): 31 s on one H200.", "r²SCAN in our DFT code: both charges' relaxations, the points of both curves, and the searches for lower electronic states (119 atoms): 1,612 s on 32 vCPUs (Intel Xeon).", "r²SCAN relaxation of the perfect supercell, and band edges in the primitive cell, in our DFT code (120 atoms): 18 s on 32 vCPUs (AMD EPYC)."]}